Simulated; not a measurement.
{"formula": "Sc2GaSn3", "space_group": "I4_1/amd", "property": "orbital make-up of the electronic states", "method": {"name": "r²SCAN, with Löwdin's projections of the states", "program": "our DFT code", "known_error": "In our tests on 61 crystals, our DFT code and VASP agreed within 0.05 eV on a centre and 1 point on a share nine times in ten, but another choice of orbitals often changes a share by 10 to 60% of itself, and typically moves a centre by 0.1 eV, or by 0.3 for an early metal's d and 0.7 for a metal's p."}, "notes": ["Our DFT code projects the states on free atoms' orbitals, made orthogonal by Löwdin's method, and our own script averages over energy, so counts and shares are approximate.", "A shell's centre is the mean energy of the middle 80% of its filled states, over all its element's atoms, and its marks are the means around their 10% and 90% points. Its count includes its share of the bonds, so a formally empty shell has one too.", "Energies are from the Fermi level, and states are counted down to −17 eV. A shell may have gaps between its marks, so its centre is a mean and needn't be a level. Weight in a distant band can pull a mark far out, and the centre too.", "Densities of states are of both spins, and are converged to about 5%, except beside narrow peaks and in dips. Those at the Fermi level are averaged over about 0.1 eV, so beside a steep edge they take in its tail.", "The rest of the states lies in shells that aren't named, such as most elements' outer s, or in no orbital, as between the atoms. Most metals' empty p shells aren't projected on, so their neighbours' counts and shares take in part of that weight.", "The d shell of Sc is wide enough to take in part of the neighbours' states, so its weight in the filled states and at the Fermi level can be too high.", "These states are calculated without spin–orbit coupling, which would split Sn 5p."], "values": {"filled_shells": {"Sc 3d": {"electrons_per_atom": 2.0, "centre_eV": -1.62, "lower_mark_eV": -5.7, "upper_mark_eV": -0.3}, "Ga 4s": {"electrons_per_atom": 1.3, "centre_eV": -5.84, "lower_mark_eV": -9.4, "upper_mark_eV": -1.9}, "Ga 4p": {"electrons_per_atom": 2.1, "centre_eV": -3.31, "lower_mark_eV": -8.6, "upper_mark_eV": -0.6}, "Sn 5s": {"electrons_per_atom": 1.4, "centre_eV": -7.23, "lower_mark_eV": -9.8, "upper_mark_eV": -2.8}, "Sn 5p": {"electrons_per_atom": 2.7, "centre_eV": -2.87, "lower_mark_eV": -7.2, "upper_mark_eV": -0.7}}, "states_at_the_fermi_level_per_eV_per_atom": 0.44, "mean_states_per_eV_per_atom_in_ranges_from_the_fermi_level": {"−1.5 to 0 eV": 0.6, "−0.3 to 0 eV": 0.47, "0 to 0.3 eV": 0.38, "0 to 1.5 eV": 0.42}, "shares_at_the_fermi_level_percent": {"Sc 3d": 52, "Sn 5p": 28, "Ga 4p": 11, "Sn 5s": 3, "Ga 4s": 3, "the rest": 3}, "states_at_the_fermi_level_per_eV_per_atom_of_its_element": {"Sc 3d": 0.68, "Ga 4s": 0.072, "Ga 4p": 0.28, "Sn 5s": 0.03, "Sn 5p": 0.24}}, "structure": {"origin_choice": 2, "cell": {"a": 4.155, "c": 30.686}, "sites": [["Sc", "8e", 0, 0.25, 0.2017], ["Ga", "4a", 0, 0.75, 0.125], ["Sn", "4b", 0, 0.25, 0.375], ["Sn", "8e", 0, 0.25, 0.0349]], "relaxed_in": "r²SCAN", "starting_structure": "a calculated one, made by putting other elements into a structure from the Materials Project or the Crystallography Open Database and relaxing it with the learned potential PET-OMat"}, "ground_state": {"method": "r²SCAN", "program": "our DFT code", "energy_above_hull_meV_per_atom": 34, "magnetic_order": "none"}, "notes_on_the_results": {"notes": ["Within 1.5 eV of the Fermi level the density of states, per eV and atom and averaged over about 0.1 eV, is highest (0.72) at −0.60 eV. Within 1.5 eV of the Fermi level it is lowest (0.36) at +0.20 eV."]}, "run_times": {"this_property": ["Our DFT code, r²SCAN single point with density of states (12 atoms, 9×9×9 k-mesh, 16×16×16 k-mesh for the density of states): 46 s on 16 vCPUs (AMD EPYC)."]}}